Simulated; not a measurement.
{"material": "amorphous Ge₂₈Te₇₂", "family": "selector and phase-change alloys", "design": {"base": "Te", "second": "Ge", "second_percent": 28, "third": null, "third_percent": 0, "fourth": null, "fourth_percent": 0}, "nominal_atomic_percent": {"Ge": 28.0, "Te": 72.0}, "method": "One cell of this glass, which learned potentials quenched from the melt and DFT then relaxed. One cell's values scatter about the glass's. The melts were cooled under a load, which was chosen to bring six trial glasses near their measured densities. So fast a quench leaves more disorder than a real glass has, and the composition may really crystallise or unmix. VASP then calculated the cells in r²SCAN+rVV10 at one k-point, without spin. A cell counts as relaxed if no force is over 0.15 eV/Å. A learned potential proposes how the ions follow a strain or a field, and directions in which it slides are pinned. That can leave one cell's modulus a fifth too high. The moduli are Voigt's averages, an upper bound. Neighbours are counted within 0.4 Å of the sum of their covalent radii but not across four-membered rings, and their means are over the atoms. The mean bond length averages each kind of bond's median. The formation energy is from the elements' crystals and molecules, whose runs had their own cutoff and k-meshes, with no correction. The electrons' responses are plain r²SCAN's. The spectrum is of independent electrons on a finer mesh, with the empty bands raised by HSE06's shift. Tauc's line is fitted where α is 100,000 to 400,000 per cm. The index is at 1550 nm, from that spectrum alone. The index leaves out the defects' absorption, below the Tauc gap or under 0.25 eV in r²SCAN. A nearly gapless cell's index can be a fifth from the others'.", "check_against_measurements": {"summary": "Against measurements on chalcogenide films and glasses, this method's mean error, and its root-mean-square error in a change, were: density 3% low and 4% (32 cases, and 1 with no value); Young's modulus 14% low and 20% (32 cases); index 7% high and 11% (18 cases); dielectric constant κ 4% high and 24% (8 cases, and 2 with no value); Tauc gap 22% low and 29% (27 cases). Over amorphous materials of all sorts, they were 1% high and 2% for 50 bond lengths, and 1% high and 13% for 53 coordination numbers. Between like materials the Tauc gap did no better than predicting no change. There were too few cases to judge dielectric constant κ. No formation energy or thermal conductivity was compared.", "properties": {"density": {"bar": "met", "least_change_taken_as_resolved": "10%"}, "Young's modulus": {"bar": "missed, with an error in a change of 20%, against a bar of 13% and 44% for predicting no change", "least_change_taken_as_resolved": "22%"}, "refractive index": {"bar": "missed, with an error in a change of 11%, against a bar of 3.5% and 22% for predicting no change", "least_change_taken_as_resolved": "13%"}, "mean bond length": {"bar": "missed, with an error in a change of 2.7% among films, against a bar of 2% and 22% for predicting no change", "least_change_taken_as_resolved": "4%"}, "mean coordination number": {"bar": "missed, with an error in a change of 13% (15% among films), against a bar of 10% and 69% for predicting no change", "least_change_taken_as_resolved": "17%"}}, "failed": {"Tauc gap, between like materials": "an error in a change of 29%, against a bar of 9% and 24% for predicting no change"}}, "atoms_in_the_cell": {"Ge": 28, "Te": 72}, "density_g_per_cm3": 5.491, "youngs_modulus_gpa": 20.354, "mean_coordination": 2.74, "mean_bond_length_angstrom": 2.72, "formation_energy_ev_per_atom": 0.066, "bulk_modulus_gpa": 18.168, "shear_modulus_gpa": 7.749, "failures": [], "structure_from_the_learned_potential": {"cubic_cell_side_angstrom": 14.969, "positions_angstrom": {"Ge": [[1.28, 9.234, 9.959], [2.51, 7.238, 1.012], [13.865, 10.185, 12.754], [6.143, 5.465, 3.976], [6.858, 7.906, 10.802], [3.209, 11.269, 8.039], [3.576, 12.033, 13.831], [11.437, 10.435, 4.723], [13.269, 7.725, 6.584], [6.89, 13.403, 1.276], [3.729, 3.441, 9.148], [9.511, 10.052, 12.808], [7.201, 9.188, 4.953], [14.693, 9.468, 3.531], [10.156, 8.429, 8.055], [7.063, 9.475, 0.391], [0.703, 13.591, 14.744], [11.861, 0.949, 10.266], [3.107, 0.114, 8.012], [12.234, 13.249, 12.759], [9.36, 0.665, 3.398], [5.299, 5.024, 0.479], [0.814, 5.378, 9.701], [10.5, 1.983, 13.436], [9.253, 12.956, 0.5], [6.746, 3.254, 12.367], [13.445, 7.138, 0.413], [7.479, 5.665, 6.861]], "Te": [[12.851, 0.855, 5.201], [4.326, 4.1, 2.728], [5.345, 1.936, 7.719], [5.01, 5.49, 10.149], [11.823, 10.37, 7.367], [11.031, 13.774, 9.017], [2.416, 12.449, 1.321], [4.294, 3.424, 13.635], [13.647, 4.962, 6.038], [12.18, 3.12, 1.249], [10.735, 4.574, 12.799], [7.905, 1.994, 14.472], [9.197, 7.453, 5.793], [3.774, 2.334, 5.431], [1.791, 4.211, 7.581], [13.646, 2.095, 8.605], [7.677, 3.685, 5.179], [7.491, 7.141, 2.513], [7.845, 4.637, 0.8], [5.173, 9.982, 11.422], [8.238, 13.892, 9.262], [5.733, 1.122, 10.965], [9.761, 2.341, 10.761], [2.502, 6.077, 11.512], [14.739, 5.3, 13.959], [0.62, 11.362, 8.471], [5.5, 14.136, 14.066], [13.29, 11.989, 3.739], [6.532, 10.421, 7.378], [1.101, 6.719, 4.256], [12.732, 11.547, 10.838], [11.027, 5.53, 0.482], [9.792, 0.269, 5.926], [12.3, 8.184, 13.192], [14.273, 7.555, 9.448], [8.989, 11.143, 4.027], [3.901, 1.149, 0.275], [8.243, 12.871, 6.583], [3.743, 14.282, 5.38], [13.442, 11.963, 14.784], [3.427, 7.966, 3.32], [4.597, 7.356, 14.395], [4.319, 13.126, 9.447], [10.403, 3.135, 3.438], [13.379, 0.61, 12.428], [13.972, 13.496, 6.233], [4.009, 11.291, 5.592], [12.298, 8.151, 3.749], [5.175, 6.625, 6.106], [5.859, 11.252, 2.27], [8.463, 9.78, 9.511], [0.733, 8.82, 6.102], [1.486, 0.104, 3.147], [8.317, 7.609, 13.032], [0.337, 2.17, 4.594], [1.465, 4.804, 1.12], [0.008, 14.573, 8.899], [1.804, 13.571, 12.431], [0.632, 9.024, 0.708], [1.419, 9.561, 12.598], [7.828, 4.929, 9.251], [10.977, 14.376, 1.797], [11.17, 4.581, 7.261], [6.96, 11.247, 13.216], [9.637, 13.584, 12.94], [9.788, 10.372, 0.602], [2.98, 1.672, 10.937], [11.18, 6.351, 9.375], [14.791, 0.809, 0.847], [14.234, 3.627, 10.92], [3.665, 8.826, 8.913], [6.808, 0.395, 2.99]]}}, "structure_relaxed_by_dft": {"cubic_cell_side_angstrom": 15.027, "positions_angstrom": {"Ge": [[1.211, 9.363, 10.021], [2.369, 7.042, 0.918], [13.83, 10.149, 12.728], [6.182, 5.65, 3.919], [6.933, 8.021, 10.786], [3.236, 11.333, 8.108], [3.532, 11.99, 13.902], [11.457, 10.574, 4.761], [13.342, 7.804, 6.707], [6.829, 13.499, 1.373], [3.972, 3.416, 9.113], [9.342, 10.135, 12.911], [7.188, 9.315, 5.014], [14.797, 9.773, 3.602], [10.217, 8.614, 8.093], [6.957, 9.543, 0.394], [0.595, 13.367, 14.792], [11.884, 1.079, 10.436], [3.165, 0.117, 8.086], [12.194, 13.3, 12.813], [9.345, 0.803, 3.487], [5.351, 5.104, 0.44], [1.013, 5.4, 9.291], [10.645, 1.952, 14.006], [9.189, 13.05, 0.523], [6.808, 3.245, 12.493], [13.622, 6.629, 14.547], [7.547, 5.836, 6.848]], "Te": [[13.002, 1.01, 5.187], [4.313, 4.271, 2.717], [5.603, 1.703, 7.935], [5.263, 5.51, 10.037], [11.921, 10.506, 7.384], [11.084, 13.927, 9.201], [2.22, 12.08, 1.286], [4.277, 3.462, 13.711], [13.799, 5.001, 6.274], [12.212, 3.054, 1.295], [10.828, 4.375, 12.867], [7.853, 1.992, 14.678], [9.268, 7.653, 5.811], [4.087, 2.305, 5.539], [2.195, 3.922, 7.242], [13.598, 2.132, 8.609], [7.639, 3.803, 5.166], [7.689, 7.248, 2.552], [7.883, 4.633, 0.87], [5.122, 9.976, 11.438], [8.299, 14.171, 9.348], [5.747, 1.084, 11.089], [9.771, 2.492, 11.031], [2.664, 6.129, 11.207], [0.047, 4.573, 13.88], [0.629, 11.477, 8.463], [5.309, 14.241, 14.294], [13.282, 12.147, 3.751], [6.555, 10.576, 7.45], [1.198, 6.801, 4.441], [12.696, 11.618, 10.86], [11.534, 5.707, 0.822], [9.823, 0.441, 6.004], [12.192, 8.101, 12.924], [14.34, 7.602, 9.504], [8.995, 11.287, 4.103], [3.781, 1.26, 0.408], [8.355, 13.02, 6.654], [3.807, 14.305, 5.438], [13.337, 11.831, 14.766], [3.292, 8.077, 3.113], [4.51, 7.408, 14.386], [4.336, 13.152, 9.562], [10.197, 3.366, 3.425], [13.402, 0.623, 12.582], [14.027, 13.689, 6.213], [4.077, 11.329, 5.639], [12.452, 8.364, 3.775], [5.223, 6.782, 6.091], [5.837, 11.32, 2.35], [8.54, 9.966, 9.594], [0.727, 9.007, 6.149], [1.516, 14.971, 3.121], [8.228, 7.649, 13.098], [0.439, 2.203, 4.299], [1.413, 4.577, 1.299], [14.905, 14.696, 8.914], [1.755, 13.564, 12.515], [0.105, 8.386, 0.737], [1.35, 9.526, 12.647], [8.058, 4.872, 9.124], [10.915, 14.522, 1.843], [11.222, 4.679, 7.275], [6.863, 11.342, 13.267], [9.571, 13.57, 12.99], [9.673, 10.438, 0.661], [3.009, 1.8, 10.956], [11.28, 6.514, 9.345], [14.709, 0.453, 0.925], [14.875, 3.477, 10.759], [3.59, 8.856, 9.028], [6.804, 0.362, 3.179]]}}, "run_times": ["melt and quench on a learned NEP in LAMMPS, and an anneal on PET-MAD-S 1.6, 6 runs (100 atoms): 1,049 to 1,084 s each on 4 vCPUs (AMD EPYC).", "r²SCAN+rVV10 relaxation in VASP, 6 runs (100 atoms): 539 to 1,842 s each on 16 vCPUs (AMD EPYC, Intel Xeon).", "r²SCAN response to a field in VASP, 3 runs (100 atoms): 1,790 to 3,876 s each on 16 vCPUs (AMD EPYC, Intel Xeon).", "r²SCAN+rVV10 force constants in VASP, 3 runs (100 atoms): 536 to 928 s each on 16 vCPUs (AMD EPYC).", "r²SCAN+rVV10 elastic constants in VASP, 6 runs (100 atoms): 1,263 to 1,874 s each on 16 vCPUs (AMD EPYC, Intel Xeon).", "HSE06 levels in VASP, 4 runs (100 atoms): 171 to 258 s each on 16 vCPUs (Intel Xeon).", "r²SCAN optical spectrum in VASP, 4 runs (100 atoms): 585 to 1,044 s each on 16 vCPUs (AMD EPYC, Intel Xeon).", "r²SCAN response to a field in VASP, with no result: 316 s on 16 vCPUs (AMD EPYC)."]}